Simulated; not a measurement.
{"property": "core-level binding energies and their shifts (XPS)", "surface": "bare monoclinic ZrO₂(001)", "species": "EtOH (ethanol), after a reaction on the surface. It is split into C2H5O (bonded to the surface's Zr) and H (bonded to the surface's O). Within the adsorbate 1 O–H bond opened. Within the slab 1 Zr–O bond opened and 1 Zr–O bond formed.", "structure_from": "r²SCAN+rVV10 in our DFT code relaxed it, after a search with a learned potential. That search was for the whole adsorbate and met this product on the way, so other products may lie lower, and the barrier to it wasn't calculated. In that functional it lies at -2.70 eV from the clean slab and the free adsorbate.", "series": ["Core levels of the products of the adsorption of water and the alcohols, ROH, on bare monoclinic ZrO₂(001), changing the group R", "Core levels of the products of the adsorption of EtOH on monoclinic ZrO₂(001), changing how the surface is ended"], "slab": "The slab was cut from the bulk crystal, with 4 trilayers, of which the lowest is held. Its back is bare and relaxed. Here its cell has 65 O, 32 Zr, 2 C and 6 H in all, on 1.07 nm², which makes 0.93 of the added species per nm². The clean face is metastable, as a rearranged form of a slab of 96 atoms lies about 0.3 eV lower in r²SCAN+rVV10.", "definition": "A binding energy is the energy that takes one electron out of that atom's core shell, with the other electrons relaxed and the nuclei held, as in the main line of an X-ray photoelectron spectrum (XPS). It counts from the clean face's vacuum level, with the substrate's own lines held where they are on the clean face, as spectra are aligned in practice. A measured spectrum counts from the sample's Fermi level, and so lies several eV lower, so it's the distances between the lines here, the substrate's included, that compare with one. A shift is this line less the other, so that a positive one is a higher binding energy. Its initial-state part is the change in the depth of the shell's Kohn–Sham level without a hole, and its final-state part is the rest, which is negative where the hole is better screened. Satellites, multiplets and vibrations are left out.", "method": "Plane-wave PAW DFT in VASP 6.6.1, in r²SCAN, HSE06 and PBEsol, all on that one structure, with a cutoff of 450 eV, real-space projectors, Gaussian smearing of 0.05 eV, the Γ point, and the Coulomb kernel cut off across the vacuum. The PAW files are O, Zr_sv, C and H. Each energy is the difference of two self-consistent total energies, with and without the hole (ΔSCF). The hole is spherical and has no spin, and the rest of the core is frozen. The runs have no spin. The electron leaves the slab. Our own classical correction turns the thin slab, with a hole in every cell, into a thick solid with one hole. It treats the hole as a charge in a layered dielectric (after Komsa and Pasquarello, Phys. Rev. Lett. 110, 095505, 2013), whose permittivity is the slab's own answer to a field in r²SCAN. With a hole the bands' fillings are held, with few or no empty bands, so VASP's warnings of too few bands and of their order are expected. The energy is minimised until a step gains under 3 meV, or for at most 16 steps (twice, if those still gain over 30), in PBEsol from the ground state's orbitals, and then in each other functional from the last one's. That aims at the state which grows out of the ground state, though where the hole pulls an empty level down, electrons can drift into it. Charges are Bader's, from critic2, and count the hole's own. They're only a rough guide to a shift, since a hole makes its atom's basin swell, and the border between two atoms of one element moves easily. So a species' gain of Bader electrons overstates what the hole draws from the slab, most of all where its atom is bonded to the surface. A bond here is a distance within about 0.4 Å of the sum of two covalent radii.", "scale": "The calculation gives only differences, so each functional is made to match one measured line of each element, which no shift depends on: O 1s at 539.9 eV in H2O gas (as given by Ozaki et al., 2016); C 1s at 290.84 eV in CH4 gas (as given by Wang and Chong, 2025); Zr 3d5/2 at 178.8 eV from the Fermi level in zirconium (as given by the X-Ray Data Booklet), with HSE06 made to match r²SCAN on ZrCl4 gas instead. ", "known_errors": "Our lab check was on OH, water and small molecules on oxides, half of them on TiO₂. r²SCAN missed 14 measured shifts between two lines of one element in one sample by 0.30 eV on average, or 11% of their mean size (HSE06 by 0.31 eV and PBEsol by 0.29 eV), and by 1.1 at most, and had the right sign in 14 of the 14 of 0.2 eV or more. It missed 4 distances between lines of unlike elements by 0.34 eV on average, or 0.16% (HSE06 by 0.26 eV and PBEsol by 0.53 eV), and by 0.5 at most. That met our own marks. It had no case like this one, with such a species on this sort of substrate, so these values' errors may be larger. A transition metal's own line in a compound is less sure: r²SCAN missed 6 measured shifts of Ti, Cr, Fe and Co between gases by 0.45 eV on average, or 18% (HSE06 by 0.30 eV). The scale of Zr is set in a metallic crystal, and carries over to other materials less well. On such scales r²SCAN's binding energies of gases were off from measurements by -0.1 to +0.1 eV for Sn, -1.2 to -0.3 eV for Ti, -1.1 to -0.3 eV for Cr, +0.3 to +0.4 eV for Fe and +0.2 to +0.9 eV for Co (at most 0.3%), and no other element was tested. A distance between such a line and another element's has that error too, and shifts between like compounds should be surer. On the molecules by which we chose the PAW files, r²SCAN's shifts differed on average from those of all-electron PySCF, whose whole core relaxes, by 0.03 eV for O (2%; 8 molecules; 0.05 eV in the final-state part alone), 0.05 eV for C (1%; 10 molecules; 0.03 eV in the final-state part alone) and 0.05 eV for Zr (2%; 4 molecules; 0.05 eV in the final-state part alone). In tests on a few insulators and semiconductors, a line moved by 0.03 eV on average and 0.16 at most with the holes twice as far apart, at the same coverage (21 holes, in PBEsol); by 0.03 eV on average and 0.10 at most with a thicker slab (9 holes, in PBEsol); by 0.01 eV on average and 0.08 at most with a finer k-mesh (15 holes, in PBEsol); by 0.03 eV on average and 0.13 at most with a cutoff of 600 eV and exact projectors (9 holes, in r²SCAN). Between our thin slabs of one compound, the distance of the substrate's own lines from each other varies by up to about 0.4 eV (0.7 in SrTiO₃). No shift of a surface species from a free molecule was checked against measurements, and such a one also has the error of the face's vacuum level. The lines are for this coverage, and include the field of the species in the other cells. In three PBEsol tests outside metals, a quarter of the coverage moved a line by 0.14 to 0.37 eV, or 14 to 27% of the species' change to the vacuum level. A line also depends on its structure: bonds 0.02 Å shorter moved one molecule's Hf 4f by 0.22 eV.", "substrate": {"about": "Its own lines are of a hole on one atom near the clean slab's middle, which is only 5 Å under its outermost atoms, moved by their initial-state shifts to the mean of that element's atoms there.", "binding_energy_eV": {"Zr 3d5/2": {"r²SCAN": 187.24, "HSE06": 187.28, "PBEsol": 186.89}, "O 1s": {"r²SCAN": 535.68, "HSE06": 535.68, "PBEsol": 535.82}}, "standard_deviation_of_those_atoms'_levels_in_r²SCAN_eV": {"Zr": 0.01, "O": 0.16}, "electronic_permittivity_in_the_slab's_middle_in_r²SCAN": 4.5, "change_of_the_vacuum_level_from_the_clean_face's_in_r²SCAN_eV": -0.25}, "lines": [{"line": "O 1s", "atom": "O1", "which_is": "O in C2H5O, bonded to C, and to Zr of the surface", "atoms_like_it_with_itself": 1, "bond_lengths_ang": {"C": [1.42], "surface Zr": [1.97]}, "hydrogen_bonds": ["accepted from O, 1.98 Å from the H"], "height_over_the_clean_face's_outermost_heavy_atom_ang": 0.6, "binding_energy_eV": {"r²SCAN": 536.58, "HSE06": 536.54, "PBEsol": 536.71}, "shifts": [{"from": "the substrate's own line", "eV": {"r²SCAN": 0.9, "HSE06": 0.86, "PBEsol": 0.89}, "initial-state_part_in_r²SCAN_eV": 0.16, "final-state_part_in_r²SCAN_eV": 0.74}, {"from": "free EtOH's O bonded to H and C", "eV": {"r²SCAN": -2.19, "HSE06": -2.22, "PBEsol": -2.12}, "initial-state_part_in_r²SCAN_eV": 0.61, "final-state_part_in_r²SCAN_eV": -2.8}], "in_r²SCAN": {"bader_charge_without_and_with_the_hole_e": [-1.25, -0.73], "species'_gain_of_bader_electrons_with_the_hole": 0.29, "correction_for_the_hole's_images_already_included_eV": 3.13}}, {"line": "C 1s", "atom": "C2", "which_is": "C in C2H5O, bonded to 2 H, O and C", "atoms_like_it_with_itself": 1, "bond_lengths_ang": {"H": [1.1, 1.1], "O": [1.42], "C": [1.51]}, "height_over_the_clean_face's_outermost_heavy_atom_ang": 1.9, "binding_energy_eV": {"r²SCAN": 291.65, "HSE06": 291.68, "PBEsol": 291.64}, "shifts": [{"from": "free EtOH's C bonded to 2 H, O and C", "eV": {"r²SCAN": -0.7, "HSE06": -0.7, "PBEsol": -0.72}, "initial-state_part_in_r²SCAN_eV": 0.77, "final-state_part_in_r²SCAN_eV": -1.47}], "in_r²SCAN": {"bader_charge_without_and_with_the_hole_e": [0.53, -0.55], "species'_gain_of_bader_electrons_with_the_hole": 0.18, "correction_for_the_hole's_images_already_included_eV": 3.35}}, {"line": "C 1s", "atom": "C3", "which_is": "C in C2H5O, bonded to 3 H and C", "atoms_like_it_with_itself": 1, "bond_lengths_ang": {"H": [1.09, 1.09, 1.09], "C": [1.51]}, "height_over_the_clean_face's_outermost_heavy_atom_ang": 2.5, "binding_energy_eV": {"r²SCAN": 290.05, "HSE06": 290.06, "PBEsol": 290.06}, "shifts": [{"from": "free EtOH's C bonded to 3 H and C", "eV": {"r²SCAN": -0.68, "HSE06": -0.69, "PBEsol": -0.71}, "initial-state_part_in_r²SCAN_eV": 0.58, "final-state_part_in_r²SCAN_eV": -1.26}], "in_r²SCAN": {"bader_charge_without_and_with_the_hole_e": [0.0, -1.12], "species'_gain_of_bader_electrons_with_the_hole": 0.13, "correction_for_the_hole's_images_already_included_eV": 3.49}}, {"line": "Zr 3d5/2", "atom": "Zr4", "which_is": "surface Zr bonded to 4 O, and to O of the species", "atoms_like_it_with_itself": 1, "bond_lengths_ang": {"O": [1.94, 1.98, 2.09, 2.28], "species O": [1.97]}, "height_over_the_clean_face's_outermost_heavy_atom_ang": -0.8, "binding_energy_eV": {"r²SCAN": 186.89, "HSE06": 186.93, "PBEsol": 186.58}, "shifts": [{"from": "the substrate's own line", "eV": {"r²SCAN": -0.35, "HSE06": -0.35, "PBEsol": -0.31}, "initial-state_part_in_r²SCAN_eV": -0.62, "final-state_part_in_r²SCAN_eV": 0.27}], "in_r²SCAN": {"bader_charge_without_and_with_the_hole_e": [2.57, 2.62], "correction_for_the_hole's_images_already_included_eV": 2.93}}, {"line": "O 1s", "atom": "O5", "which_is": "surface O bonded to H and 2 Zr", "atoms_like_it_with_itself": 1, "bond_lengths_ang": {"H": [0.97], "Zr": [2.09, 2.22]}, "hydrogen_bonds": ["donated to O, 1.98 Å from the H"], "height_over_the_clean_face's_outermost_heavy_atom_ang": 0.1, "binding_energy_eV": {"r²SCAN": 537.08, "HSE06": 537.08, "PBEsol": 537.09}, "shifts": [{"from": "the substrate's own line", "eV": {"r²SCAN": 1.4, "HSE06": 1.4, "PBEsol": 1.27}, "initial-state_part_in_r²SCAN_eV": 0.36, "final-state_part_in_r²SCAN_eV": 1.04}], "in_r²SCAN": {"bader_charge_without_and_with_the_hole_e": [-1.36, -0.84], "correction_for_the_hole's_images_already_included_eV": 2.96}}, {"line": "Zr 3d5/2", "atom": "Zr6", "which_is": "surface Zr bonded to 6 O", "atoms_like_it_with_itself": 1, "bond_lengths_ang": {"O": [2.05, 2.06, 2.12, 2.15, 2.22, 2.24]}, "height_over_the_clean_face's_outermost_heavy_atom_ang": -0.9, "binding_energy_eV": {"r²SCAN": 187.35, "HSE06": 187.39, "PBEsol": 187.01}, "shifts": [{"from": "the substrate's own line", "eV": {"r²SCAN": 0.11, "HSE06": 0.11, "PBEsol": 0.12}, "initial-state_part_in_r²SCAN_eV": -0.04, "final-state_part_in_r²SCAN_eV": 0.15}], "in_r²SCAN": {"bader_charge_without_and_with_the_hole_e": [2.66, 2.7], "correction_for_the_hole's_images_already_included_eV": 2.84}}], "agreement_of_the_functionals": {"shifts_whose_sign_they_agree_on": 7, "shifts_whose_sign_they_disagree_on": 0, "their_mean_span": "0.05 eV, or 6% of the shifts' mean size"}, "clean_face's_top_atoms'_binding_energies_in_r²SCAN_eV": ["O bonded to 2 Zr, 0.2 Å deep: 534.88", "Zr bonded to 5 O, 0.9 Å deep: 187.20", "Zr bonded to 6 O, 1.1 Å deep: 187.10", "O bonded to 3 Zr, 1.7 Å deep: 535.98", "O bonded to 4 Zr, 2.0 Å deep: 535.97", "O bonded to 4 Zr, 2.6 Å deep: 535.77"], "structure": {"about": "In Å, with z along the outward normal. The atoms with lines are numbered, and the rest of the species and the slab's nearest atoms follow.", "cell_ang": [[10.255, 0.0, 0.0], [0.0, 10.464, 0.0], [0.0, 0.0, 24.0]], "atoms": ["O1 0.00 0.00 0.00", "C2 -0.09 -0.69 1.24", "C3 -1.42 -0.45 1.90", "Zr4 -0.86 1.04 -1.44", "O5 2.75 -0.46 -0.58", "Zr6 4.33 0.80 -1.50", "H -2.24 -0.82 1.28", "H -1.57 0.62 2.07", "H -1.47 -0.97 2.86", "H 0.73 -0.36 1.88", "H 0.05 -1.77 1.04", "H 1.98 -0.04 -0.17", "O -2.06 2.28 -0.56", "O 0.56 2.17 -2.24", "O 3.22 2.29 -0.65", "O 5.66 2.18 -2.28", "O -1.48 -0.58 -2.62", "Zr 2.50 -2.10 -1.86", "O 6.00 -0.40 -0.97", "O 3.86 -0.78 -2.88", "O 3.31 1.80 -3.23", "O -1.87 1.99 -3.24", "O -1.90 -3.07 -0.64", "O 3.45 -3.44 -0.71", "O 1.34 -0.91 -3.46", "Zr -3.03 -1.76 -1.77", "Zr -3.12 3.45 -1.78", "Zr -0.29 3.01 -4.13", "Zr 4.80 2.98 -4.11", "Zr 2.56 0.34 -4.48", "O 0.70 -2.98 -2.17", "Zr -2.57 0.42 -4.47", "Zr 2.01 3.49 -1.69", "O -3.74 -1.00 -3.70"]}, "run_times": ["the ground state of a slab in VASP, in PBEsol and then r²SCAN and then HSE06, with its answer to a field (105 atoms): 1,642 s on 16 vCPUs (AMD EPYC).", "a core hole of a slab in VASP, in PBEsol and then r²SCAN and then HSE06, 6 runs (105 atoms): 969 to 1,281 s each on 16 vCPUs (AMD EPYC, Intel Xeon)."]}